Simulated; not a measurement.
{"formula": "C16H16ClNO2S2", "space_group": "Pc", "property": "spin–orbit splittings at the band edges", "method": {"name": "r²SCAN with spin–orbit coupling", "program": "dft", "known_error": "In our tests on 11 semiconductors with no atom heavier than tellurium, r²SCAN's split-off energies were typically 5% under the measured ones (in Carrier and Wei, arXiv:cond-mat/0403409), while its gaps are usually too narrow, and its spin splittings have had only one test against measurement (Sakano et al., arXiv:1205.3005)."}, "notes": ["The bands, and so the gap, were made self-consistent with spin–orbit coupling, with no atom moved.", "Coordinates of k are in the reciprocal axes of the conventional cell.", "The remaining notes are on the crystal's structure and ground state.", "In a crystal of molecules, the gap in r²SCAN+rVV10 was typically 35 to 45% narrower than by G₀W₀ in our tests."], "structure": {"cell": {"a": 4.76, "b": 11.261, "c": 13.855, "beta": 90.58}, "sites": [["C", "2a", 0, -0.003, 0], ["C", "2a", -0.0109, 0.4469, 0.2372], ["C", "2a", -0.0001, 0.1342, 0.4725], ["C", "2a", 0.0576, 0.4661, 0.0665], ["C", "2a", 0.0452, 0.0718, 0.2993], ["C", "2a", 0.1302, 0.4981, 0.6607], ["C", "2a", 0.1578, 0.1532, 0.3784], ["C", "2a", 0.2266, 0.1319, 0.7875], ["C", "2a", 0.3481, 0.4101, 0.6719], ["C", "2a", 0.4184, 0.4137, 0.4972], ["C", "2a", 0.4403, 0.3671, 0.7694], ["C", "2a", 0.4825, 0.3705, 0.5921], ["C", "2a", 0.7216, 0.3291, 0.1257], ["C", "2a", 0.7877, 0.3608, 0.2205], ["C", "2a", 0.8508, 0.3819, 0.0479], ["C", "2a", 0.8929, 0.0741, 0.9168], ["H", "2a", 0.0394, 0.4709, 0.3112], ["H", "2a", 0.0947, 0.186, 0.5311], ["H", "2a", 0.1412, 0.2453, 0.3543], ["H", "2a", 0.2142, 0.0244, 0.0191], ["H", "2a", 0.1624, 0.0806, 0.2328], ["H", "2a", 0.382, 0.1349, 0.3894], ["H", "2a", 0.477, 0.4424, 0.818], ["H", "2a", 0.6327, 0.3152, 0.7639], ["H", "2a", 0.6503, 0.3061, 0.5974], ["H", "2a", 0.68, 0.3197, 0.2802], ["H", "2a", 0.6742, 0.0525, 0.8986], ["H", "2a", 0.7833, 0.1656, 0.4634], ["H", "2a", 0.7983, 0.3586, 0.9741], ["H", "2a", 0.8697, 0.0128, 0.0633], ["H", "2a", 0.8227, 0.0903, 0.2841], ["H", "2a", 0.9005, 0.1676, 0.9363], ["O", "2a", 0.1915, 0.49, 0.488], ["O", "2a", 0.5435, 0.3908, 0.4235], ["N", "2a", 0.0606, 0.0524, 0.8306], ["S", "2a", 0.1865, 0.2788, 0.8345], ["S", "2a", 0.4536, 0.1007, 0.7002], ["Cl", "2a", 0.4746, 0.219, 0.1054]], "relaxed_in": "r²SCAN+rVV10", "starting_structure": "a measured one from the Crystallography Open Database"}, "values": {"r²SCAN_gap_without_the_coupling_eV": 2.13, "r²SCAN_gap_with_the_coupling_eV": 2.12, "valence_top_at": "near k = (0.17, 0.5, 0)", "conduction_bottom_at": "near k = (0.48, 0, −0.17)", "valence_spin_splitting_meV": 2, "conduction_spin_splitting_meV": 0, "conduction_spin_splitting_coefficient_α_eV_Å": "under 0.05"}, "ground_state": {"method": "r²SCAN+rVV10", "program": "dft", "energy_above_hull_meV_per_atom": 203, "magnetic_order": "none"}, "notes_on_the_results": {"notes": ["Without the coupling, neither edge is a threefold level that lies clear of the other bands, so no split-off energy is given.", "Spins at the valence edge: the band's two branches lie 1.7 meV apart. The edge is a valley away from the k-points at which time reversal makes them meet, so it has no linear coefficient.", "Spins at the conduction edge: the band's two branches lie within 1 meV of each other. Near the zone-boundary point k = (0.5, 0, 0) they have no splitting that is linear in k, or one with a coefficient under 0.05 eV Å.", "The remaining notes are on the crystal's structure and ground state.", "Its volume ends 7% smaller than in the measured structure from which it began. The calculation leaves out thermal and zero-point expansion."]}, "run_times": {"this_property": ["r²SCAN single point, 2 runs (76 atoms): 11 s (12 k-points) and 34 s (60 k-points) on 16 vCPUs (AMD EPYC).", "r²SCAN single point with band energies, 3 runs (76 atoms, 12 k-points): from 31 s (bands at 30 k-points) to 67 s (bands at 56 k-points) on 16 vCPUs (AMD EPYC), summing to 2.2 min.", "r²SCAN+SOC single point with band energies (76 atoms, 12 k-points, with a search for the band edges over many further k-points): 5.2 min on 16 vCPUs (AMD EPYC).", "Together these used 2.2 vCPU-hours."]}}